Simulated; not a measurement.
{"formula": "SrNi2Rh", "space_group": "R-3m", "property": "Bader charges", "method": {"name": "r²SCAN, with Bader's analysis of the density", "program": "our DFT code", "known_error": "In our tests on over 100 crystals, our DFT code's and VASP's mean charges of an element differed by 0.01 e in the median, and by about 0.3 e at most, in perchlorates, where our DFT code's match a calculation with all the electrons."}, "notes": ["A Bader charge is not an oxidation state: in a salt it's usually smaller, and in an alloy it also counts how the atoms share the space.", "Our own script averages the atoms' charges, and gives any maximum of the density on a bond between two like atoms of a non-metal or metalloid to those atoms.", "Electrons between the atoms, as in an electride, count as an atom's unless the density has a maximum there."], "caution": "The crystal's structure or ground state is in some doubt; see the notes after the results.", "values": {"mean_charges_e": {"Sr": 1.38, "Ni": -0.31, "Rh": -0.76}, "mean_basin_volumes_Å3": {"Sr": 20.1, "Ni": 16.4, "Rh": 24.1}}, "structure": {"cell": {"a": 4.16, "c": 15.43}, "sites": [["Sr", "3a", 0, 0, 0], ["Ni", "6c", 0, 0, 0.185], ["Rh", "3b", 0, 0, 0.5]], "relaxed_in": "r²SCAN", "starting_structure": "a calculated one from the Alexandria database"}, "ground_state": {"method": "r²SCAN", "program": "our DFT code", "energy_above_hull_meV_per_atom": 48, "magnetic_order": "ferromagnetic", "kind_of_order_is_decided_in_this_method": false}, "notes_on_the_results": {"notes": ["The remaining notes are on the crystal's structure and ground state.", "The magnetic order is undecided, since the lowest states are too close to rank with confidence. DFT often gives a metal weak moments that the real one lacks, so this one's may not be real."]}, "run_times": {"this_property": ["Our DFT code, r²SCAN single point with Bader charges (4 atoms, 3,456 k-points, spin-polarised): 36 s on 16 vCPUs (AMD EPYC)."]}}